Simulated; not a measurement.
{"formula": "La3Ga4Cl", "space_group": "I4/mcm", "property": "orbital make-up of the electronic states", "method": {"name": "r²SCAN, with Löwdin's projections of the states", "program": "our DFT code", "known_error": "In our tests on 61 crystals, our DFT code and VASP agreed within 0.05 eV on a centre and 1 point on a share nine times in ten, but another choice of orbitals often changes a share by 10 to 60% of itself, and typically moves a centre by 0.1 eV, or by 0.3 for an early metal's d and 0.7 for a metal's p."}, "notes": ["Our DFT code projects the states on free atoms' orbitals, made orthogonal by Löwdin's method, and our own script averages over energy, so counts and shares are approximate.", "A shell's centre is the mean energy of the middle 80% of its filled states, over all its element's atoms, and its marks are the means around their 10% and 90% points. Its count includes its share of the bonds, so a formally empty shell has one too.", "Energies are from the Fermi level, and states are counted down to −12 eV, or −17 for La 5d, Ga 4s, Ga 4p and Cl 3p. A shell may have gaps between its marks, so its centre is a mean and needn't be a level. Weight in a distant band can pull a mark far out, and the centre too.", "Densities of states are of both spins, and are converged to about 5%, except beside narrow peaks and in dips. Those at the Fermi level are averaged over about 0.1 eV, so beside a steep edge they take in its tail.", "The rest of the states lies in shells that aren't named, such as most elements' outer s, or in no orbital, as between the atoms. Most metals' empty p shells aren't projected on, so their neighbours' counts and shares take in part of that weight.", "The d shell of La is wide enough to take in part of the neighbours' states, so its weight in the filled states and at the Fermi level can be too high.", "The f shell of La is empty in the free atom, so its count is mixed in from other states, and its weight in the filled states and at the Fermi level depends much on the projection."], "values": {"filled_shells": {"La 5d": {"electrons_per_atom": 2.0, "centre_eV": -2.45, "lower_mark_eV": -7.0, "upper_mark_eV": -0.5}, "La 4f": {"electrons_per_atom": 0.2, "centre_eV": -1.73, "lower_mark_eV": -6.1, "upper_mark_eV": -0.3}, "Ga 4s": {"electrons_per_atom": 1.1, "centre_eV": -6.2, "lower_mark_eV": -8.7, "upper_mark_eV": -3.4}, "Ga 4p": {"electrons_per_atom": 2.1, "centre_eV": -2.29, "lower_mark_eV": -6.7, "upper_mark_eV": -0.7}, "Cl 3p": {"electrons_per_atom": 5.1, "centre_eV": -6.89, "lower_mark_eV": -7.3, "upper_mark_eV": -6.3}}, "states_at_the_fermi_level_per_eV_per_atom": 0.3, "mean_states_per_eV_per_atom_in_ranges_from_the_fermi_level": {"−1.5 to 0 eV": 0.56, "−0.3 to 0 eV": 0.25, "0 to 0.3 eV": 0.37, "0 to 1.5 eV": 0.74}, "shares_at_the_fermi_level_percent": {"La 5d": 56, "Ga 4p": 27, "La 4f": 11, "Ga 4s": 2, "Cl 3p": 1, "the rest": 4}, "states_at_the_fermi_level_per_eV_per_atom_of_its_element": {"La 5d": 0.45, "La 4f": 0.085, "Ga 4s": 0.01, "Ga 4p": 0.16, "Cl 3p": 0.025}}, "structure": {"cell": {"a": 8.197, "c": 11.419}, "sites": [["La", "4a", 0, 0, 0.25], ["La", "8h", 0.1606, 0.6606, 0], ["Ga", "16l", 0.1427, 0.6427, 0.2998], ["Cl", "4c", 0, 0, 0]], "relaxed_in": "r²SCAN", "starting_structure": "a measured one from the Crystallography Open Database"}, "ground_state": {"method": "r²SCAN", "program": "our DFT code", "energy_above_hull_meV_per_atom": 0, "magnetic_order": "none"}, "notes_on_the_results": {"notes": ["Within 1.5 eV of the Fermi level the density of states, per eV and atom and averaged over about 0.1 eV, is highest (1.96) at the upper end of that range. Within 1.5 eV of the Fermi level it is lowest (0.24) at −0.15 eV."]}, "run_times": {"this_property": ["Our DFT code, r²SCAN single point with density of states (16 atoms, 6×6×6 k-mesh, 12×12×12 k-mesh for the density of states): 55 s on 16 vCPUs (AMD EPYC)."]}}